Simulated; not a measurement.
{"material": "amorphous Ta₀.₈Y₀.₂O₂.₃ on 4H-SiC", "family": "amorphous insulators on GaN and silicon carbide", "design": {"channel": "4H-SiC", "host": "Ta", "guest": "Y", "share": 0.2, "nitrogen": 0}, "what": "one cell of amorphous Ta₀.₈Y₀.₂O₂.₃", "formula": "Ta24Y6O69", "method": "Quenched from the melt with the learned potential PET-MAD, which also gave the vibrations, and relaxed with its cell in r²SCAN (our DFT code). The gap with vibrations is from one snapshot, so its difference from the gap at rest is noisy. A gap is at Γ. It passes over one filled level for every 20 anions, and up to as many empty ones that are spread over fewer than ten atoms. The optical permittivity is from r²SCAN in VASP.", "check_against_measurements": {"summary": "Barriers for holes were compared with 18 photoemission values from three groups, mostly of simple oxides on GaN. A change of insulator within one group's values was 0.63 eV off, against 1.03 eV for predicting no change, but among the metal oxides alone it was hardly better than predicting no change. Barriers for electrons failed the same check (1.6 eV off, no better than no change), and oxynitrides, the interface's own dipole and the other properties are unchecked.", "properties": {"barrier for holes": {"bar": "missed, with an error in a change of 0.63 eV, where 0.5 was allowed and predicting no change gives 1.03", "least_change_taken_as_resolved": "0.65 eV"}}, "failed": {"barrier for electrons": "an error in a change of 1.63 eV, against a bar of 0.50 and 1.60 for predicting no change"}}, "known_limit": "Against 12 measured cases on GaN and SiC, ten of this method's conduction edges were within about 0.8 eV, as often high as low. MgO's was about 3 eV too low, and that of an oxide of Al and Ti 1.5 eV too high. So a change in the barrier for electrons between insulators was no better than predicting none.", "caveats": ["By our own rule, a cell is partly crystallised if its cations' strongest Bragg peak is over half a perfect crystal's. Glassy ones have 0.15 to 0.4 of it, and some lie between.", "The hybrid's gaps of these glasses can miss those of real films by about 2 eV either way. Silica's is 9.9 eV against a measured 8.9 (Afanas'ev and Stesmans, 2000), and MgO's barriers on GaN are 2.3 eV for holes and 0.1 for electrons, against a measured 1.2 and 2.8 (Supardan and colleagues, 2019)."], "quench_ps": 13.8, "partly_crystallised": false, "density_g_cm3": 6.951, "optical_permittivity_zz": 3.937, "gap_ev": {"r2scan": 4.088, "hse06": 5.15, "dielectric_dependent_pbe0": 5.956, "dielectric_dependent_pbe0_with_vibrations": 5.533}, "cations": {"Ta": {"anions_around": 5.708, "median_bond_angstrom": 1.967}, "Y": {"anions_around": 6.833, "median_bond_angstrom": 2.318}}, "largest_force_left_ev_angstrom": 0.059, "structure_from_learned_potential": {"lattice_angstrom": [[11.354, 0.0, 0.0], [0.0, 11.354, 0.0], [0.0, 0.0, 11.354]], "sites_fractional": [["O", 0.2633, 0.2991, 0.818], ["Ta", 0.47, 0.9688, 0.185], ["Ta", 0.6999, 0.8073, 0.6712], ["O", 0.4519, 0.6554, 0.0729], ["O", 0.6524, 0.6578, 0.6478], ["O", 0.11, 0.794, 0.7271], ["O", 0.6513, 0.9238, 0.5546], ["Ta", 0.8043, 0.3304, 0.4785], ["O", 0.2816, 0.2133, 0.0907], ["O", 0.9788, 0.0134, 0.6658], ["Ta", 0.2198, 0.0022, 0.2817], ["O", 0.8199, 0.2928, 0.6438], ["O", 0.1301, 0.4403, 0.0659], ["O", 0.5383, 0.8773, 0.0551], ["O", 0.8045, 0.5299, 0.1416], ["Ta", 0.2356, 0.4977, 0.3913], ["O", 0.8473, 0.9958, 0.3998], ["O", 0.9899, 0.7685, 0.3884], ["Ta", 0.1382, 0.2856, 0.1587], ["O", 0.4669, 0.708, 0.4758], ["O", 0.4698, 0.6111, 0.849], ["Ta", 0.6898, 0.0266, 0.4281], ["O", 0.2175, 0.6505, 0.5079], ["O", 0.924, 0.4446, 0.9589], ["Y", 0.5185, 0.3429, 0.4244], ["O", 0.1675, 0.1902, 0.6567], ["O", 0.3782, 0.0579, 0.3034], ["O", 0.3637, 0.9344, 0.5669], ["Ta", 0.4335, 0.2662, 0.1], ["O", 0.5161, 0.1103, 0.0847], ["Ta", 0.7754, 0.5556, 0.9733], ["O", 0.9904, 0.2364, 0.8214], ["O", 0.2131, 0.0279, 0.8485], ["O", 0.0871, 0.9311, 0.1849], ["O", 0.6113, 0.9993, 0.2907], ["O", 0.6387, 0.4062, 0.5691], ["O", 0.4927, 0.056, 0.8469], ["Ta", 0.4693, 0.6614, 0.2356], ["O", 0.303, 0.9546, 0.1291], ["O", 0.8039, 0.6312, 0.3906], ["O", 0.0676, 0.5448, 0.3662], ["Y", 0.3743, 0.9402, 0.756], ["Ta", 0.9615, 0.8735, 0.74], ["O", 0.6562, 0.2044, 0.7777], ["O", 0.5191, 0.4114, 0.7646], ["Ta", 0.2743, 0.3326, 0.6363], ["Ta", 0.93, 0.2787, 0.9799], ["O", 0.64, 0.6936, 0.2213], ["Ta", 0.0664, 0.5713, 0.987], ["O", 0.4028, 0.2615, 0.5761], ["O", 0.7785, 0.2325, 0.9788], ["Ta", 0.1798, 0.6391, 0.6851], ["O", 0.5576, 0.8295, 0.7855], ["O", 0.8923, 0.4649, 0.5021], ["Y", 0.0364, 0.1341, 0.5249], ["O", 0.092, 0.1936, 0.0012], ["O", 0.3176, 0.6065, 0.291], ["O", 0.6687, 0.1845, 0.4618], ["O", 0.7458, 0.4744, 0.8241], ["O", 0.1509, 0.1606, 0.2708], ["Y", 0.4727, 0.579, 0.6381], ["Ta", 0.6849, 0.3553, 0.7236], ["O", 0.0292, 0.6071, 0.6174], ["Y", 0.1705, 0.8836, 0.9983], ["O", 0.9163, 0.2319, 0.4213], ["Ta", 0.9643, 0.9036, 0.3044], ["O", 0.3807, 0.4216, 0.0395], ["Ta", 0.3308, 0.791, 0.4968], ["Ta", 0.1509, 0.1819, 0.8343], ["O", 0.2501, 0.8583, 0.3654], ["Ta", 0.9605, 0.6148, 0.4646], ["Ta", 0.4933, 0.4624, 0.9278], ["Ta", 0.7135, 0.5556, 0.2775], ["O", 0.3492, 0.8228, 0.9125], ["O", 0.6215, 0.4901, 0.0222], ["O", 0.6866, 0.6999, 0.9568], ["O", 0.1386, 0.7008, 0.0488], ["Ta", 0.5016, 0.7625, 0.9372], ["O", 0.4543, 0.8237, 0.268], ["O", 0.8575, 0.8714, 0.1883], ["Y", 0.814, 0.8524, 0.001], ["O", 0.9124, 0.6619, 0.9717], ["O", 0.8637, 0.789, 0.6149], ["O", 0.328, 0.7337, 0.674], ["O", 0.9694, 0.2866, 0.1478], ["Ta", 0.6144, 0.1269, 0.925], ["O", 0.129, 0.5738, 0.8373], ["O", 0.4806, 0.2915, 0.2484], ["O", 0.7952, 0.8577, 0.8022], ["O", 0.3794, 0.4693, 0.4807], ["O", 0.2872, 0.4999, 0.6898], ["O", 0.9894, 0.9003, 0.9068], ["O", 0.7172, 0.0106, 0.9646], ["O", 0.5434, 0.5213, 0.3073], ["O", 0.1717, 0.3742, 0.5127], ["O", 0.7169, 0.393, 0.3457], ["O", 0.0824, 0.0003, 0.401], ["O", 0.5365, 0.2884, 0.9613], ["O", 0.2225, 0.3826, 0.2735]]}, "structure_after_r2scan": {"lattice_angstrom": [[11.601, 0.103, -0.14], [0.103, 11.356, 0.135], [-0.14, 0.135, 10.847]], "sites_fractional": [["O", 0.3082, 0.2879, 0.827], ["Ta", 0.4476, 0.9649, 0.2007], ["Ta", 0.6618, 0.8243, 0.6983], ["O", 0.4452, 0.661, 0.0959], ["O", 0.6506, 0.6755, 0.6509], ["O", 0.1456, 0.818, 0.7008], ["O", 0.6411, 0.9301, 0.5609], ["Ta", 0.8164, 0.3434, 0.4984], ["O", 0.2631, 0.2301, 0.0637], ["O", 0.9981, 0.0223, 0.6397], ["Ta", 0.1978, 0.9969, 0.2782], ["O", 0.818, 0.2715, 0.6622], ["O", 0.1112, 0.427, 0.0253], ["O", 0.5199, 0.88, 0.068], ["O", 0.8322, 0.557, 0.1421], ["Ta", 0.2243, 0.4904, 0.4029], ["O", 0.8332, 0.985, 0.3919], ["O", 0.9788, 0.7562, 0.3545], ["Ta", 0.1211, 0.2877, 0.1535], ["O", 0.4752, 0.6754, 0.4613], ["O", 0.4867, 0.6076, 0.8602], ["Ta", 0.6861, 0.0298, 0.4289], ["O", 0.2364, 0.647, 0.5011], ["O", 0.9149, 0.4739, 0.9272], ["Y", 0.5302, 0.3313, 0.435], ["O", 0.2035, 0.1787, 0.6701], ["O", 0.3527, 0.0529, 0.3115], ["O", 0.3751, 0.9229, 0.5474], ["Ta", 0.4179, 0.2693, 0.0995], ["O", 0.4787, 0.1049, 0.0847], ["Ta", 0.7745, 0.5745, 0.9739], ["O", 0.0446, 0.2839, 0.8038], ["O", 0.2071, 0.0243, 0.8654], ["O", 0.0726, 0.9375, 0.1688], ["O", 0.5897, 0.0062, 0.2956], ["O", 0.6516, 0.3992, 0.5851], ["O", 0.444, 0.0503, 0.8385], ["Ta", 0.4736, 0.6456, 0.2729], ["O", 0.2885, 0.945, 0.1299], ["O", 0.8052, 0.6219, 0.3915], ["O", 0.0678, 0.5453, 0.3926], ["Y", 0.3365, 0.9242, 0.7423], ["Ta", 0.9879, 0.8769, 0.7077], ["O", 0.6198, 0.1843, 0.7686], ["O", 0.5174, 0.3993, 0.7692], ["Ta", 0.3106, 0.3219, 0.6424], ["Ta", 0.9498, 0.3066, 0.9453], ["O", 0.6323, 0.6925, 0.24], ["Ta", 0.0544, 0.5846, 0.9855], ["O", 0.4268, 0.2351, 0.581], ["O", 0.8031, 0.267, 0.8994], ["Ta", 0.2038, 0.6389, 0.6889], ["O", 0.5317, 0.8419, 0.7954], ["O", 0.8887, 0.4795, 0.5441], ["Y", 0.0775, 0.1602, 0.5095], ["O", 0.0724, 0.1813, 0.9993], ["O", 0.3239, 0.5783, 0.296], ["O", 0.6799, 0.1876, 0.461], ["O", 0.7011, 0.4741, 0.8496], ["O", 0.1455, 0.1667, 0.2781], ["Y", 0.4848, 0.5688, 0.6443], ["Ta", 0.6909, 0.3275, 0.7497], ["O", 0.0641, 0.5901, 0.6276], ["Y", 0.161, 0.864, 0.9982], ["O", 0.9325, 0.2524, 0.4387], ["Ta", 0.951, 0.9035, 0.2922], ["O", 0.4019, 0.4292, 0.0367], ["Ta", 0.3442, 0.7839, 0.4724], ["Ta", 0.1826, 0.1882, 0.8549], ["O", 0.2243, 0.8535, 0.368], ["Ta", 0.9549, 0.6289, 0.4846], ["Ta", 0.5277, 0.459, 0.9358], ["Ta", 0.7204, 0.5517, 0.2691], ["O", 0.3347, 0.8066, 0.9151], ["O", 0.6385, 0.5051, 0.0632], ["O", 0.6845, 0.7189, 0.9447], ["O", 0.1085, 0.691, 0.0921], ["Ta", 0.484, 0.7575, 0.9591], ["O", 0.4302, 0.8193, 0.2998], ["O", 0.8466, 0.8911, 0.164], ["Y", 0.8222, 0.867, 0.9709], ["O", 0.9069, 0.6813, 0.9532], ["O", 0.9299, 0.7645, 0.5887], ["O", 0.3532, 0.7269, 0.6628], ["O", 0.958, 0.3027, 0.1299], ["Ta", 0.5668, 0.1092, 0.9176], ["O", 0.147, 0.6324, 0.8592], ["O", 0.4478, 0.2842, 0.2601], ["O", 0.8096, 0.8635, 0.7569], ["O", 0.3804, 0.4449, 0.5059], ["O", 0.2929, 0.497, 0.7062], ["O", 0.9969, 0.8932, 0.8851], ["O", 0.6869, 0.0056, 0.9408], ["O", 0.5544, 0.5019, 0.3151], ["O", 0.1893, 0.3476, 0.5118], ["O", 0.7381, 0.3934, 0.3465], ["O", 0.0628, 0.0008, 0.3922], ["O", 0.5543, 0.2796, 0.9835], ["O", 0.1904, 0.3951, 0.2627]]}, "run_times": ["r²SCAN and HSE06 on the channel's crystal in our DFT code (8 atoms): 8 s on 16 vCPUs (Intel Xeon).", "melt, quench and vibrations of the glass with PET-MAD, 6 runs (99 atoms): 1,159 to 2,492 s each on 4 vCPUs (AMD EPYC, Intel Xeon).", "r²SCAN relaxation of the glass in our DFT code, 6 runs (99 atoms): 208 to 518 s each on 16 vCPUs (AMD EPYC, Intel Xeon).", "levels of the glass in our DFT code, once with HSE06 and twice with dielectric-dependent PBE0, 6 runs (99 atoms): 199 to 825 s each on 16 vCPUs (AMD EPYC, Intel Xeon).", "melt and quench of the insulator on the channel with PET-MAD, 10 runs (279 atoms): 1,349 to 1,879 s each on 16 vCPUs (AMD EPYC).", "r²SCAN relaxation of the stack in our DFT code, 10 runs (375 atoms): 204 to 418 s each on 16 vCPUs (AMD EPYC, Intel Xeon)."]}